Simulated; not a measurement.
{"material": "HfAl₃ on Ge(110)", "family": "metallic compounds on silicon and germanium", "design": {"semiconductor": "Ge", "face": "(110)", "contact": "HfAl3"}, "name": "HfAl₃ on Ge(110)", "semiconductor": "Ge", "semiconductor_face": "(110)", "contact": "HfAl3", "contact_structure": "D0₂₃", "contact_space_group": "I4/mmm", "spin": "none, so any magnetic order is left out", "terminating_element": null, "segregated_element": null, "method": "Periodic cells of alternating semiconductor and contact, each with two interfaces and its own orientation of the contact, which takes the strain. The learned potential PET-MAD chose each cell's endings and arrangement. Our DFT code then relaxed all but the semiconductor's middle in r²SCAN (PAW, 480 eV). A barrier joins r²SCAN's Fermi level to the bulk's HSE06 band edges through the electrostatic potential in that middle, with spin–orbit coupling in the valence edge. It and the interface energy are means of the cell's two interfaces. The interface energy is against the bulk semiconductor and the strained contact, whose strain energy is the learned potential's, at the chemical potentials given, and against the pure element for any added atoms. A relaxation has settled once its forces are under 0.12 eV/Å and the next step promises under 0.03 eV, or once they are under 0.35 eV/Å and two steps have gained under 0.03 eV.", "check_against_measurements": {"summary": "This method failed its comparison with measurements on such contacts. Against published barriers of 12 compound contacts on Si and Ge, half of them sputtered nitrides and most with one reading, it was 0.30 eV off (root mean square). The difference between two contacts was 0.36 eV off, which is worse than the 0.26 eV of predicting none, and had the right sign in only 7 of 18 pairs that differ by 0.2 eV or more. Three of the nitrides, including the worst miss, had an amorphous layer at the interface, which the calculation lacks, but it fails without them too. SiGe and interface energies are unchecked. So these values are this method's, and aren't known to be a real contact's.", "properties": {}}, "known_limit": "In the comparison with measurements, six of the seven contacts on Ge whose electron barriers were calculated under 0.35 eV measure 0.49 to 0.60 eV. So a low calculated electron barrier on Ge, or a high one for holes, is probably not a real contact's.", "notes": ["every interface is clean and at 0 K; the search lets the outer 3 to 4 Å of each crystal mix, which for a reactive metal can take up most or all of the contact, as that may be only 11 Å thick", "the search is short and can miss the lowest arrangement, and the barriers have no image lowering or band bending", "the k-mesh is shifted to leave out the zone's centre, so states at a band's very edge aren't sampled; a negative barrier means that the Fermi level lies in the band, and its size is rough", "VASP supplied the band edges' small steps from the k-mesh to the true extrema, and the spin–orbit shift"], "caution": "Some of these results are doubtful; see the notes after them.", "electron_barrier_eV": 0.43, "hole_barrier_eV": 0.22, "hse06_band_gap_eV": 0.65, "interface_energy_J_per_m2": 0.99, "values_are": "means over the cells", "cells_without_a_result": 0, "barrier_standard_error_eV": 0.1, "barrier_standard_error_is": "from the 0.14 eV by which such a contact's cells usually scatter", "chemical_potentials_against_the_elements_eV": {"Ge": 0.0, "Hf": -0.88, "Al": -0.29}, "cells": [{"contact_face": "(001)", "contact_strains_percent": [1.0, -4.8], "area_angstrom2": 91.1, "formula": "Al59Ge100Hf24", "electron_barrier_eV": 0.51, "hole_barrier_eV": 0.15, "interface_energy_J_per_m2": 1.02, "rough_electron_barriers_at_the_semiconductors_upper_and_lower_faces_from_the_field_in_its_middle_eV": [0.56, 0.45], "k_mesh": [4, 2, 1], "largest_force_eV_per_angstrom": 0.026, "relaxation_settled": true, "thickest_mixed_layer_angstrom": 1.9, "contact_atoms": 83, "contact_atoms_over_3.6_angstrom_from_the_semiconductors": 50, "structure_from_the_learned_potential": {"lattice_angstrom": [[8.027, 0.0, 0.0], [0.0, 11.351, 0.0], [-2.0, -3.642, 40.268]], "species": ["Al", "Al", "Al", "Al", "Al", "Al", "Al", "Al", "Al", "Al", "Al", "Al", "Al", "Al", "Al", "Al", "Hf", "Hf", "Hf", "Hf", "Hf", "Hf", "Ge", "Ge", "Ge", "Ge", "Al", "Ge", "Ge", "Ge", "Ge", "Ge", "Ge", "Ge", "Ge", "Ge", "Ge", "Ge", "Ge", "Ge", "Ge", "Ge", "Ge", "Ge", "Ge", "Ge", "Ge", "Ge", "Ge", "Ge", "Ge", "Ge", "Ge", "Ge", "Ge", "Ge", "Ge", "Ge", "Ge", "Ge", "Ge", "Ge", "Ge", "Ge", "Ge", "Ge", "Ge", "Ge", "Ge", "Ge", "Ge", "Ge", "Ge", "Ge", "Ge", "Ge", "Ge", "Ge", "Ge", "Ge", "Ge", "Ge", "Ge", "Ge", "Ge", "Ge", "Ge", "Ge", "Ge", "Ge", "Ge", "Ge", "Ge", "Ge", "Ge", "Ge", "Ge", "Ge", "Ge", "Ge", "Ge", "Ge", "Ge", "Ge", "Ge", "Ge", "Ge", "Ge", "Ge", "Ge", "Ge", "Ge", "Ge", "Ge", "Ge", "Ge", "Ge", "Al", "Ge", "Ge", "Ge", "Ge", "Ge", "Ge", "Hf", "Hf", "Al", "Hf", "Hf", "Hf", "Hf", "Al", "Al", "Al", "Al", "Al", "Al", "Al", "Al", "Al", "Al", "Al", "Al", "Al", "Al", "Al", "Al", "Al", "Al", "Al", "Al", "Al", "Al", "Hf", "Hf", "Hf", "Hf", "Hf", "Hf", "Al", "Al", "Al", "Al", "Al", "Al", "Al", "Al", "Al", "Al", "Al", "Al", "Hf", "Hf", "Hf", "Hf", "Hf", "Hf", "Al", "Al", "Al", "Al", "Al", "Al"], "cartesian_positions_angstrom": [[2.001, 9.23, -15.164], [1.998, 1.564, -15.178], [6.013, 1.594, -15.162], [6.012, 9.208, -15.15], [8.014, 3.552, -15.168], [4.016, 10.99, -15.113], [8.011, 10.986, -15.111], [4.009, 3.555, -15.168], [8.02, 7.398, -15.12], [1.999, 5.468, -15.151], [6.012, 5.469, -15.125], [4.003, 7.394, -15.12], [4.021, 1.568, -13.284], [8.008, 1.565, -13.283], [8.022, 5.471, -13.124], [4.003, 5.472, -13.122], [2.0, 3.4, -12.982], [6.015, 3.454, -12.912], [1.996, 7.505, -12.899], [6.012, 11.056, -12.734], [2.003, 11.075, -12.725], [6.016, 7.489, -12.867], [4.01, 9.252, -12.412], [8.019, 9.255, -12.371], [7.992, 3.704, -11.102], [4.046, 3.698, -11.099], [2.006, 5.318, -11.153], [2.072, 1.716, -10.568], [6.06, 1.643, -10.544], [4.026, 11.235, -10.498], [8.064, 11.24, -10.497], [1.994, 7.497, -10.092], [6.011, 7.17, -10.142], [7.984, 5.78, -9.634], [4.037, 5.775, -9.625], [8.027, 4.126, -7.878], [4.023, 4.12, -7.873], [4.047, 10.062, -8.174], [7.996, 10.062, -8.175], [2.01, 2.71, -8.136], [6.027, 2.695, -8.131], [6.02, 8.558, -8.09], [2.009, 8.678, -7.963], [6.02, 7.095, -6.02], [6.02, 1.419, -6.02], [2.007, 7.095, -6.02], [2.007, 1.419, -6.02], [0.0, 0.0, -6.02], [0.0, 5.676, -6.02], [4.013, 0.0, -6.02], [4.013, 5.676, -6.02], [0.0, 9.932, -4.013], [0.0, 4.257, -4.013], [4.013, 9.932, -4.013], [4.013, 4.257, -4.013], [2.007, 2.838, -4.013], [2.007, 8.514, -4.013], [6.02, 2.838, -4.013], [6.02, 8.514, -4.013], [2.007, 1.419, -2.007], [2.007, 7.095, -2.007], [6.02, 1.419, -2.007], [6.02, 7.095, -2.007], [4.013, 5.676, -2.007], [4.013, 0.0, -2.007], [0.0, 5.676, -2.007], [0.0, 0.0, -2.007], [4.013, 4.257, 0.0], [4.013, 9.932, 0.0], [0.0, 4.257, 0.0], [0.0, 9.932, 0.0], [6.02, 8.514, 0.0], [6.02, 2.838, 0.0], [2.007, 8.514, 0.0], [2.007, 2.838, 0.0], [6.02, 7.095, 2.007], [6.02, 1.419, 2.007], [2.007, 7.095, 2.007], [2.007, 1.419, 2.007], [0.0, 0.0, 2.007], [0.0, 5.676, 2.007], [4.013, 0.0, 2.007], [4.013, 5.676, 2.007], [0.0, 9.932, 4.013], [0.0, 4.257, 4.013], [4.013, 9.932, 4.013], [4.013, 4.257, 4.013], [2.007, 2.838, 4.013], [2.007, 8.514, 4.013], [6.02, 2.838, 4.013], [6.02, 8.514, 4.013], [2.007, 1.419, 6.02], [2.007, 7.095, 6.02], [6.02, 1.419, 6.02], [6.02, 7.095, 6.02], [4.013, 5.676, 6.02], [4.013, 0.0, 6.02], [0.0, 5.676, 6.02], [0.0, 0.0, 6.02], [2.003, 8.599, 7.947], [6.018, 8.614, 7.959], [4.019, 4.164, 8.012], [8.017, 4.164, 8.012], [0.009, 10.008, 8.052], [3.999, 10.006, 8.052], [2.005, 2.749, 8.082], [6.018, 2.722, 8.157], [2.004, 7.098, 9.831], [6.018, 7.107, 9.842], [8.017, 5.72, 9.897], [4.017, 5.721, 9.896], [0.042, 11.323, 10.159], [3.971, 11.321, 10.157], [2.007, 1.539, 10.257], [6.019, 1.353, 10.333], [6.024, 8.14, 12.044], [2.009, 8.088, 12.051], [2.009, 3.39, 12.102], [0.026, 9.788, 12.155], [3.992, 9.787, 12.155], [0.054, 5.208, 12.275], [3.957, 5.209, 12.274], [6.028, 1.832, 12.831], [2.009, 1.731, 14.069], [0.021, 7.484, 14.088], [3.993, 7.485, 14.088], [6.02, 5.497, 14.092], [4.056, 3.487, 14.279], [7.985, 3.487, 14.28], [4.09, 0.055, 14.33], [7.954, 0.055, 14.33], [2.008, 5.511, 14.216], [2.008, 9.498, 14.438], [6.022, 9.415, 14.497], [6.02, 1.795, 15.278], [6.018, 7.399, 16.387], [2.004, 7.444, 16.385], [0.038, 5.588, 16.415], [3.972, 5.589, 16.416], [3.993, 9.339, 16.469], [0.017, 9.339, 16.469], [2.005, 3.703, 16.469], [2.005, 11.238, 16.536], [6.017, 3.906, 16.554], [3.882, 1.785, 16.65], [0.128, 1.785, 16.652], [6.019, 11.098, 16.644], [8.029, 11.23, 18.745], [8.032, 7.461, 18.636], [8.029, 3.708, 18.696], [4.008, 11.23, 18.743], [4.006, 7.462, 18.635], [4.008, 3.708, 18.697], [2.006, 9.337, 18.728], [2.007, 5.592, 18.711], [2.006, 1.795, 18.79], [6.02, 9.324, 18.746], [6.019, 5.602, 18.731], [6.02, 1.797, 18.752], [6.017, 11.24, 20.829], [6.017, 7.466, 20.813], [6.017, 3.689, 20.811], [2.003, 11.231, 20.834], [2.003, 7.467, 20.802], [2.003, 3.698, 20.815], [8.017, 1.79, 20.83], [8.026, 9.348, 20.823], [8.027, 5.581, 20.804], [4.019, 1.79, 20.829], [4.01, 9.347, 20.823], [4.009, 5.582, 20.806], [6.02, 1.802, 22.887], [6.019, 9.342, 22.9], [6.019, 5.58, 22.873], [2.01, 1.802, 22.88], [2.01, 9.341, 22.901], [2.009, 5.58, 22.876], [8.028, 11.248, 22.953], [8.027, 7.451, 22.938], [8.028, 3.695, 22.951], [4.015, 11.249, 22.952], [4.014, 7.451, 22.946], [4.014, 3.693, 22.955]]}, "structure_relaxed_in_r2scan": {"lattice_angstrom": [[8.027, 0.0, 0.0], [0.0, 11.351, 0.0], [-2.007, -3.667, 40.259]], "species": ["Al", "Al", "Al", "Al", "Al", "Al", "Al", "Al", "Al", "Al", "Al", "Al", "Al", "Al", "Al", "Al", "Hf", "Hf", "Hf", "Hf", "Hf", "Hf", "Ge", "Ge", "Ge", "Ge", "Al", "Ge", "Ge", "Ge", "Ge", "Ge", "Ge", "Ge", "Ge", "Ge", "Ge", "Ge", "Ge", "Ge", "Ge", "Ge", "Ge", "Ge", "Ge", "Ge", "Ge", "Ge", "Ge", "Ge", "Ge", "Ge", "Ge", "Ge", "Ge", "Ge", "Ge", "Ge", "Ge", "Ge", "Ge", "Ge", "Ge", "Ge", "Ge", "Ge", "Ge", "Ge", "Ge", "Ge", "Ge", "Ge", "Ge", "Ge", "Ge", "Ge", "Ge", "Ge", "Ge", "Ge", "Ge", "Ge", "Ge", "Ge", "Ge", "Ge", "Ge", "Ge", "Ge", "Ge", "Ge", "Ge", "Ge", "Ge", "Ge", "Ge", "Ge", "Ge", "Ge", "Ge", "Ge", "Ge", "Ge", "Ge", "Ge", "Ge", "Ge", "Ge", "Ge", "Ge", "Ge", "Ge", "Ge", "Ge", "Ge", "Ge", "Ge", "Al", "Ge", "Ge", "Ge", "Ge", "Ge", "Ge", "Hf", "Hf", "Al", "Hf", "Hf", "Hf", "Hf", "Al", "Al", "Al", "Al", "Al", "Al", "Al", "Al", "Al", "Al", "Al", "Al", "Al", "Al", "Al", "Al", "Al", "Al", "Al", "Al", "Al", "Al", "Hf", "Hf", "Hf", "Hf", "Hf", "Hf", "Al", "Al", "Al", "Al", "Al", "Al", "Al", "Al", "Al", "Al", "Al", "Al", "Hf", "Hf", "Hf", "Hf", "Hf", "Hf", "Al", "Al", "Al", "Al", "Al", "Al"], "cartesian_positions_angstrom": [[2.006, 9.276, -15.184], [2.006, 1.62, -15.2], [6.019, 1.645, -15.19], [6.019, 9.268, -15.176], [8.027, 3.623, -15.176], [4.017, 11.035, -15.139], [8.021, 11.036, -15.141], [4.011, 3.622, -15.177], [8.026, 7.45, -15.144], [2.005, 5.532, -15.162], [6.02, 5.528, -15.139], [4.012, 7.448, -15.146], [4.031, 1.615, -13.346], [8.008, 1.618, -13.348], [8.026, 5.525, -13.171], [4.01, 5.524, -13.177], [2.006, 3.432, -12.973], [6.019, 3.501, -12.885], [2.006, 7.571, -12.903], [6.021, 11.102, -12.688], [2.003, 11.123, -12.657], [6.018, 7.574, -12.87], [4.01, 9.3, -12.356], [8.028, 9.299, -12.368], [7.979, 3.83, -11.127], [4.062, 3.833, -11.13], [2.006, 5.359, -11.15], [2.004, 1.777, -10.529], [6.026, 1.668, -10.502], [3.988, 11.294, -10.434], [8.054, 11.298, -10.431], [2.008, 7.514, -10.08], [6.022, 7.175, -10.159], [7.998, 5.824, -9.587], [4.044, 5.824, -9.589], [8.027, 4.133, -7.882], [4.014, 4.134, -7.883], [4.051, 10.066, -8.161], [7.991, 10.068, -8.161], [2.007, 2.729, -8.103], [6.02, 2.716, -8.106], [6.021, 8.559, -8.103], [2.007, 8.699, -7.951], [6.02, 7.095, -6.02], [6.02, 1.419, -6.02], [2.007, 7.095, -6.02], [2.007, 1.419, -6.02], [0.0, 0.0, -6.02], [0.0, 5.676, -6.02], [4.013, 0.0, -6.02], [4.013, 5.676, -6.02], [0.0, 9.932, -4.013], [0.0, 4.257, -4.013], [4.013, 9.932, -4.013], [4.013, 4.257, -4.013], [2.007, 2.838, -4.013], [2.007, 8.514, -4.013], [6.02, 2.838, -4.013], [6.02, 8.514, -4.013], [2.007, 1.419, -2.007], [2.007, 7.095, -2.007], [6.02, 1.419, -2.007], [6.02, 7.095, -2.007], [4.013, 5.676, -2.007], [4.013, 0.0, -2.007], [0.0, 5.676, -2.007], [0.0, 0.0, -2.007], [4.013, 4.257, 0.0], [4.013, 9.932, 0.0], [0.0, 4.257, 0.0], [0.0, 9.932, 0.0], [6.02, 8.514, 0.0], [6.02, 2.838, 0.0], [2.007, 8.514, 0.0], [2.007, 2.838, 0.0], [6.02, 7.095, 2.007], [6.02, 1.419, 2.007], [2.007, 7.095, 2.007], [2.007, 1.419, 2.007], [0.0, 0.0, 2.007], [0.0, 5.676, 2.007], [4.013, 0.0, 2.007], [4.013, 5.676, 2.007], [0.0, 9.932, 4.013], [0.0, 4.257, 4.013], [4.013, 9.932, 4.013], [4.013, 4.257, 4.013], [2.007, 2.838, 4.013], [2.007, 8.514, 4.013], [6.02, 2.838, 4.013], [6.02, 8.514, 4.013], [2.007, 1.419, 6.02], [2.007, 7.095, 6.02], [6.02, 1.419, 6.02], [6.02, 7.095, 6.02], [4.013, 5.676, 6.02], [4.013, 0.0, 6.02], [0.0, 5.676, 6.02], [0.0, 0.0, 6.02], [2.007, 8.598, 7.948], [6.02, 8.614, 7.961], [4.013, 4.166, 8.012], [8.027, 4.165, 8.012], [0.014, 9.998, 8.037], [3.999, 9.999, 8.038], [2.007, 2.744, 8.072], [6.02, 2.739, 8.135], [2.007, 7.102, 9.832], [6.019, 7.115, 9.847], [8.02, 5.736, 9.874], [4.019, 5.735, 9.874], [0.055, 11.321, 10.12], [3.958, 11.321, 10.121], [2.007, 1.551, 10.255], [6.021, 1.332, 10.269], [6.021, 8.186, 12.03], [2.006, 8.064, 12.076], [2.006, 3.461, 12.023], [-0.013, 9.836, 12.174], [4.03, 9.835, 12.176], [0.082, 5.244, 12.261], [3.93, 5.243, 12.261], [6.021, 1.885, 12.739], [2.006, 1.759, 13.912], [0.006, 7.537, 14.077], [4.006, 7.535, 14.078], [6.019, 5.491, 14.041], [4.028, 3.503, 14.279], [8.011, 3.504, 14.28], [4.05, 0.102, 14.329], [7.989, 0.101, 14.329], [2.006, 5.546, 14.191], [2.007, 9.528, 14.483], [6.019, 9.472, 14.557], [6.02, 1.818, 15.143], [6.02, 7.437, 16.405], [2.006, 7.471, 16.404], [0.027, 5.605, 16.426], [3.986, 5.606, 16.426], [3.987, 9.375, 16.478], [0.025, 9.374, 16.478], [2.006, 3.707, 16.471], [2.006, 11.298, 16.562], [6.019, 3.866, 16.561], [3.946, 1.817, 16.659], [0.068, 1.816, 16.658], [6.02, 11.191, 16.665], [8.031, 11.255, 18.71], [8.031, 7.49, 18.603], [8.03, 3.738, 18.671], [4.007, 11.256, 18.712], [4.007, 7.488, 18.605], [4.009, 3.738, 18.673], [2.007, 9.368, 18.721], [2.006, 5.615, 18.708], [2.006, 1.828, 18.77], [6.018, 9.353, 18.745], [6.019, 5.628, 18.721], [6.019, 1.827, 18.779], [6.019, 11.264, 20.825], [6.017, 7.49, 20.798], [6.019, 3.724, 20.807], [2.006, 11.261, 20.822], [2.008, 7.491, 20.787], [2.005, 3.723, 20.807], [8.024, 1.823, 20.826], [8.03, 9.368, 20.805], [8.028, 5.615, 20.784], [4.014, 1.826, 20.827], [4.008, 9.365, 20.808], [4.01, 5.615, 20.785], [6.017, 1.823, 22.88], [6.018, 9.372, 22.896], [6.02, 5.609, 22.871], [2.008, 1.824, 22.879], [2.007, 9.37, 22.901], [2.004, 5.611, 22.876], [8.026, 11.281, 22.972], [8.026, 7.484, 22.928], [8.027, 3.718, 22.933], [4.012, 11.279, 22.964], [4.012, 7.482, 22.933], [4.011, 3.722, 22.935]]}}, {"contact_face": "(001)", "contact_strains_percent": [0.9, -4.8], "area_angstrom2": 91.1, "formula": "Al62Ge105Hf25", "electron_barrier_eV": 0.36, "hole_barrier_eV": 0.29, "interface_energy_J_per_m2": 0.95, "rough_electron_barriers_at_the_semiconductors_upper_and_lower_faces_from_the_field_in_its_middle_eV": [0.27, 0.45], "k_mesh": [6, 2, 1], "largest_force_eV_per_angstrom": 0.094, "relaxation_settled": true, "thickest_mixed_layer_angstrom": 0.5, "contact_atoms": 87, "contact_atoms_over_3.6_angstrom_from_the_semiconductors": 60, "structure_from_the_learned_potential": {"lattice_angstrom": [[0.0, 5.676, 0.0], [-16.053, 0.0, 0.0], [-5.244, 2.696, 41.845]], "species": ["Al", "Al", "Al", "Al", "Al", "Al", "Al", "Al", "Al", "Al", "Al", "Al", "Al", "Al", "Al", "Al", "Al", "Al", "Hf", "Hf", "Hf", "Hf", "Hf", "Hf", "Ge", "Ge", "Ge", "Ge", "Ge", "Ge", "Ge", "Ge", "Ge", "Al", "Ge", "Ge", "Ge", "Ge", "Ge", "Ge", "Ge", "Ge", "Ge", "Ge", "Ge", "Ge", "Ge", "Ge", "Ge", "Ge", "Ge", "Ge", "Ge", "Ge", "Ge", "Ge", "Ge", "Ge", "Ge", "Ge", "Ge", "Ge", "Ge", "Ge", "Ge", "Ge", "Ge", "Ge", "Ge", "Ge", "Ge", "Ge", "Ge", "Ge", "Ge", "Ge", "Ge", "Ge", "Ge", "Ge", "Ge", "Ge", "Ge", "Ge", "Ge", "Ge", "Ge", "Ge", "Ge", "Ge", "Ge", "Ge", "Ge", "Ge", "Ge", "Ge", "Ge", "Ge", "Ge", "Ge", "Ge", "Ge", "Ge", "Ge", "Ge", "Ge", "Ge", "Ge", "Ge", "Ge", "Ge", "Ge", "Ge", "Ge", "Ge", "Ge", "Ge", "Ge", "Ge", "Ge", "Ge", "Ge", "Hf", "Al", "Ge", "Ge", "Ge", "Ge", "Ge", "Ge", "Ge", "Ge", "Hf", "Hf", "Hf", "Hf", "Hf", "Hf", "Al", "Al", "Al", "Al", "Al", "Al", "Al", "Al", "Al", "Al", "Al", "Al", "Al", "Al", "Al", "Al", "Al", "Al", "Al", "Al", "Al", "Al", "Al", "Al", "Hf", "Hf", "Hf", "Hf", "Hf", "Hf", "Al", "Al", "Al", "Al", "Al", "Al", "Al", "Al", "Al", "Al", "Al", "Al", "Hf", "Hf", "Hf", "Hf", "Hf", "Hf", "Al", "Al", "Al", "Al", "Al", "Al"], "cartesian_positions_angstrom": [[-2.771, 5.043, -16.616], [-2.765, 2.145, -16.617], [-10.77, 5.063, -16.616], [-10.768, 2.144, -16.609], [-13.483, 2.136, -16.605], [-0.067, 5.072, -16.606], [-13.489, 5.065, -16.606], [-0.055, 2.161, -16.599], [-5.423, 5.017, -16.596], [-5.432, 2.161, -16.588], [-8.126, 2.185, -16.581], [-8.115, 5.04, -16.577], [-12.14, 3.592, -14.857], [-1.399, 3.612, -14.804], [-6.776, 3.591, -14.631], [-4.092, 0.688, -14.464], [-9.458, 0.812, -14.413], [-14.802, 0.808, -14.355], [-1.425, 0.778, -14.338], [-4.056, 3.506, -14.333], [-12.127, 0.734, -14.32], [-6.766, 0.76, -14.314], [-9.5, 3.673, -14.305], [-14.78, 3.652, -14.299], [-2.728, 4.955, -12.41], [-8.06, 2.329, -12.336], [-10.907, 2.237, -12.312], [-1.793, 2.589, -12.29], [-5.487, 2.258, -12.305], [-13.529, 2.287, -12.299], [-8.016, 4.916, -12.3], [-12.105, 4.52, -12.28], [-0.173, 4.769, -12.276], [-5.416, 4.921, -12.27], [-3.957, 5.593, -10.095], [-10.191, 1.421, -10.055], [-13.993, 1.375, -10.052], [-0.023, 0.091, -10.043], [-2.034, 1.526, -10.027], [-8.076, 0.141, -10.027], [-5.923, 1.442, -9.994], [-12.079, 5.523, -9.975], [-14.061, 2.813, -8.048], [-16.04, 4.284, -8.062], [-8.044, 4.278, -8.071], [-10.048, 2.835, -8.037], [-3.982, 4.258, -8.027], [-6.006, 2.886, -8.014], [-1.987, 2.867, -7.999], [-12.06, 4.196, -7.967], [-14.047, 1.419, -6.02], [-10.033, 1.419, -6.02], [-6.02, 1.419, -6.02], [-2.007, 1.419, -6.02], [-12.04, 0.0, -6.02], [-8.027, 0.0, -6.02], [-4.013, 0.0, -6.02], [0.0, 0.0, -6.02], [-12.04, 4.257, -4.013], [-8.027, 4.257, -4.013], [-4.013, 4.257, -4.013], [0.0, 4.257, -4.013], [-10.033, 2.838, -4.013], [-6.02, 2.838, -4.013], [-2.007, 2.838, -4.013], [-14.047, 2.838, -4.013], [-10.033, 1.419, -2.007], [-6.02, 1.419, -2.007], [-2.007, 1.419, -2.007], [-14.047, 1.419, -2.007], [-8.027, 0.0, -2.007], [-4.013, 0.0, -2.007], [0.0, 0.0, -2.007], [-12.04, 0.0, -2.007], [-8.027, 4.257, 0.0], [-4.013, 4.257, 0.0], [0.0, 4.257, 0.0], [-12.04, 4.257, 0.0], [-6.02, 2.838, 0.0], [-2.007, 2.838, 0.0], [-14.047, 2.838, 0.0], [-10.033, 2.838, 0.0], [-6.02, 1.419, 2.007], [-2.007, 1.419, 2.007], [-14.047, 1.419, 2.007], [-10.033, 1.419, 2.007], [-4.013, 0.0, 2.007], [0.0, 0.0, 2.007], [-12.04, 0.0, 2.007], [-8.027, 0.0, 2.007], [-4.013, 4.257, 4.013], [0.0, 4.257, 4.013], [-12.04, 4.257, 4.013], [-8.027, 4.257, 4.013], [-2.007, 2.838, 4.013], [-14.047, 2.838, 4.013], [-10.033, 2.838, 4.013], [-6.02, 2.838, 4.013], [-2.007, 1.419, 6.02], [-14.047, 1.419, 6.02], [-10.033, 1.419, 6.02], [-6.02, 1.419, 6.02], [0.0, 0.0, 6.02], [-12.04, 0.0, 6.02], [-8.027, 0.0, 6.02], [-4.013, 0.0, 6.02], [-4.03, 4.202, 7.979], [-14.008, 2.902, 7.984], [-0.024, 4.22, 8.002], [-2.044, 2.805, 8.034], [-10.035, 2.837, 8.053], [-8.019, 4.256, 8.069], [-12.008, 4.302, 8.062], [-6.025, 2.8, 8.065], [-0.028, 5.668, 9.988], [-14.038, 1.546, 10.01], [-4.021, 5.47, 10.035], [-2.13, 1.387, 10.054], [-8.031, 0.03, 10.078], [-5.941, 1.329, 10.061], [-10.072, 1.454, 10.093], [-12.109, 5.612, 10.174], [-0.018, 2.043, 11.934], [-13.364, 4.68, 12.265], [-8.08, 4.68, 12.318], [-5.398, 2.151, 12.335], [-9.701, 2.512, 12.345], [-15.958, 4.782, 12.316], [-4.089, 4.424, 12.337], [-2.792, 2.159, 12.432], [-13.364, 2.04, 12.476], [-10.633, 4.875, 12.472], [-6.634, 3.533, 14.346], [-1.362, 3.51, 14.356], [-14.693, 0.574, 14.358], [-11.96, 3.401, 14.384], [-4.02, 0.584, 14.384], [-9.345, 0.681, 14.397], [-1.328, 0.663, 14.375], [-6.679, 0.684, 14.456], [-14.703, 3.396, 14.53], [-12.015, 0.573, 14.514], [-9.31, 3.516, 14.844], [-3.996, 3.44, 14.905], [-16.033, 4.881, 16.606], [-16.037, 2.042, 16.611], [-13.356, 4.868, 16.624], [-13.361, 2.035, 16.628], [-7.979, 2.043, 16.656], [-10.688, 2.024, 16.666], [-2.627, 4.91, 16.654], [-2.623, 1.98, 16.652], [-7.986, 4.946, 16.663], [-5.352, 4.92, 16.664], [-5.347, 2.003, 16.662], [-10.694, 4.919, 16.674], [-12.021, 3.466, 18.815], [-14.694, 0.622, 18.787], [-1.313, 3.457, 18.799], [-3.988, 0.615, 18.836], [-6.667, 3.472, 18.823], [-9.343, 0.639, 18.84], [-12.02, 0.628, 18.884], [-14.693, 3.46, 18.87], [-1.311, 0.617, 18.875], [-3.989, 3.451, 18.877], [-6.665, 0.634, 18.894], [-9.341, 3.476, 18.885], [-10.684, 4.885, 20.953], [-13.358, 2.042, 20.947], [-16.029, 4.878, 20.942], [-2.648, 2.037, 20.945], [-5.327, 4.881, 20.949], [-8.007, 2.049, 20.953], [-13.358, 4.883, 20.948], [-16.029, 2.037, 20.943], [-2.651, 4.878, 20.944], [-5.327, 2.045, 20.95], [-8.006, 4.887, 20.953], [-10.685, 2.049, 20.954], [-12.018, 0.625, 23.026], [-14.688, 3.464, 23.017], [-1.312, 0.616, 23.022], [-3.986, 3.463, 23.007], [-6.661, 0.63, 23.016], [-9.342, 3.463, 23.015], [-12.017, 3.464, 23.081], [-14.691, 0.626, 23.073], [-1.311, 3.455, 23.046], [-3.988, 0.625, 23.073], [-6.663, 3.468, 23.058], [-9.342, 0.624, 23.075]]}, "structure_relaxed_in_r2scan": {"lattice_angstrom": [[0.0, 5.676, 0.0], [-16.053, 0.0, 0.0], [-5.25, 2.703, 41.764]], "species": ["Al", "Al", "Al", "Al", "Al", "Al", "Al", "Al", "Al", "Al", "Al", "Al", "Al", "Al", "Al", "Al", "Al", "Al", "Hf", "Hf", "Hf", "Hf", "Hf", "Hf", "Ge", "Ge", "Ge", "Ge", "Ge", "Ge", "Ge", "Ge", "Ge", "Al", "Ge", "Ge", "Ge", "Ge", "Ge", "Ge", "Ge", "Ge", "Ge", "Ge", "Ge", "Ge", "Ge", "Ge", "Ge", "Ge", "Ge", "Ge", "Ge", "Ge", "Ge", "Ge", "Ge", "Ge", "Ge", "Ge", "Ge", "Ge", "Ge", "Ge", "Ge", "Ge", "Ge", "Ge", "Ge", "Ge", "Ge", "Ge", "Ge", "Ge", "Ge", "Ge", "Ge", "Ge", "Ge", "Ge", "Ge", "Ge", "Ge", "Ge", "Ge", "Ge", "Ge", "Ge", "Ge", "Ge", "Ge", "Ge", "Ge", "Ge", "Ge", "Ge", "Ge", "Ge", "Ge", "Ge", "Ge", "Ge", "Ge", "Ge", "Ge", "Ge", "Ge", "Ge", "Ge", "Ge", "Ge", "Ge", "Ge", "Ge", "Ge", "Ge", "Ge", "Ge", "Ge", "Ge", "Ge", "Ge", "Hf", "Al", "Ge", "Ge", "Ge", "Ge", "Ge", "Ge", "Ge", "Ge", "Hf", "Hf", "Hf", "Hf", "Hf", "Hf", "Al", "Al", "Al", "Al", "Al", "Al", "Al", "Al", "Al", "Al", "Al", "Al", "Al", "Al", "Al", "Al", "Al", "Al", "Al", "Al", "Al", "Al", "Al", "Al", "Hf", "Hf", "Hf", "Hf", "Hf", "Hf", "Al", "Al", "Al", "Al", "Al", "Al", "Al", "Al", "Al", "Al", "Al", "Al", "Hf", "Hf", "Hf", "Hf", "Hf", "Hf", "Al", "Al", "Al", "Al", "Al", "Al"], "cartesian_positions_angstrom": [[-2.773, 5.045, -16.603], [-2.765, 2.137, -16.593], [-10.754, 5.054, -16.582], [-10.753, 2.135, -16.583], [-13.477, 2.126, -16.568], [-0.052, 5.068, -16.567], [-13.465, 5.064, -16.584], [-0.056, 2.142, -16.576], [-5.424, 5.017, -16.586], [-5.428, 2.168, -16.581], [-8.107, 2.197, -16.573], [-8.107, 5.041, -16.555], [-12.129, 3.607, -14.834], [-1.393, 3.581, -14.802], [-6.772, 3.596, -14.589], [-4.098, 0.692, -14.489], [-9.449, 0.801, -14.427], [-14.806, 0.808, -14.352], [-1.434, 0.736, -14.318], [-4.058, 3.525, -14.345], [-12.126, 0.762, -14.289], [-6.757, 0.782, -14.337], [-9.48, 3.64, -14.296], [-14.773, 3.65, -14.258], [-2.72, 4.937, -12.395], [-8.049, 2.305, -12.279], [-10.932, 2.248, -12.254], [-1.876, 2.525, -12.289], [-5.438, 2.259, -12.325], [-13.55, 2.331, -12.261], [-8.049, 4.968, -12.327], [-12.045, 4.563, -12.237], [-0.133, 4.718, -12.24], [-5.438, 4.9, -12.292], [-3.98, 5.57, -10.091], [-10.213, 1.412, -9.989], [-14.012, 1.381, -10.021], [-0.039, 0.085, -10.024], [-2.059, 1.502, -10.009], [-8.098, 0.159, -10.035], [-5.944, 1.456, -10.023], [-12.097, 5.546, -9.929], [-14.068, 2.82, -8.034], [-16.043, 4.282, -8.051], [-8.036, 4.28, -8.082], [-10.048, 2.853, -8.019], [-3.983, 4.244, -8.017], [-6.005, 2.877, -8.016], [-1.988, 2.865, -7.995], [-12.067, 4.19, -7.949], [-14.047, 1.419, -6.02], [-10.033, 1.419, -6.02], [-6.02, 1.419, -6.02], [-2.007, 1.419, -6.02], [-12.04, 0.0, -6.02], [-8.027, 0.0, -6.02], [-4.013, 0.0, -6.02], [0.0, 0.0, -6.02], [-12.04, 4.257, -4.013], [-8.027, 4.257, -4.013], [-4.013, 4.257, -4.013], [0.0, 4.257, -4.013], [-10.033, 2.838, -4.013], [-6.02, 2.838, -4.013], [-2.007, 2.838, -4.013], [-14.047, 2.838, -4.013], [-10.033, 1.419, -2.007], [-6.02, 1.419, -2.007], [-2.007, 1.419, -2.007], [-14.047, 1.419, -2.007], [-8.027, 0.0, -2.007], [-4.013, 0.0, -2.007], [0.0, 0.0, -2.007], [-12.04, 0.0, -2.007], [-8.027, 4.257, 0.0], [-4.013, 4.257, 0.0], [0.0, 4.257, 0.0], [-12.04, 4.257, 0.0], [-6.02, 2.838, 0.0], [-2.007, 2.838, 0.0], [-14.047, 2.838, 0.0], [-10.033, 2.838, 0.0], [-6.02, 1.419, 2.007], [-2.007, 1.419, 2.007], [-14.047, 1.419, 2.007], [-10.033, 1.419, 2.007], [-4.013, 0.0, 2.007], [0.0, 0.0, 2.007], [-12.04, 0.0, 2.007], [-8.027, 0.0, 2.007], [-4.013, 4.257, 4.013], [0.0, 4.257, 4.013], [-12.04, 4.257, 4.013], [-8.027, 4.257, 4.013], [-2.007, 2.838, 4.013], [-14.047, 2.838, 4.013], [-10.033, 2.838, 4.013], [-6.02, 2.838, 4.013], [-2.007, 1.419, 6.02], [-14.047, 1.419, 6.02], [-10.033, 1.419, 6.02], [-6.02, 1.419, 6.02], [0.0, 0.0, 6.02], [-12.04, 0.0, 6.02], [-8.027, 0.0, 6.02], [-4.013, 0.0, 6.02], [-4.032, 4.203, 7.978], [-14.029, 2.892, 8.009], [-0.027, 4.232, 8.009], [-2.04, 2.815, 8.036], [-10.032, 2.83, 8.051], [-8.026, 4.266, 8.068], [-12.015, 4.277, 8.047], [-6.036, 2.817, 8.05], [-0.019, 5.652, 10.03], [-14.015, 1.489, 10.006], [-4.038, 5.508, 10.013], [-2.127, 1.386, 10.045], [-8.035, 0.023, 10.081], [-5.958, 1.353, 10.033], [-10.093, 1.415, 10.073], [-12.107, 5.564, 10.163], [-0.059, 2.046, 11.964], [-13.34, 4.707, 12.286], [-8.017, 4.621, 12.311], [-5.426, 2.199, 12.304], [-9.786, 2.432, 12.348], [-15.967, 4.78, 12.358], [-4.13, 4.496, 12.332], [-2.829, 2.222, 12.394], [-13.364, 2.082, 12.41], [-10.58, 4.843, 12.476], [-6.621, 3.541, 14.326], [-1.342, 3.458, 14.363], [-14.69, 0.613, 14.343], [-11.962, 3.392, 14.394], [-4.001, 0.65, 14.362], [-9.34, 0.637, 14.39], [-1.314, 0.634, 14.434], [-6.672, 0.687, 14.45], [-14.69, 3.42, 14.544], [-12.006, 0.557, 14.53], [-9.306, 3.486, 14.828], [-3.982, 3.48, 14.915], [-16.017, 4.879, 16.594], [-16.018, 2.052, 16.614], [-13.352, 4.865, 16.609], [-13.343, 2.037, 16.62], [-7.985, 2.038, 16.643], [-10.679, 2.019, 16.648], [-2.612, 4.919, 16.639], [-2.612, 1.979, 16.646], [-7.975, 4.94, 16.637], [-5.338, 4.937, 16.653], [-5.351, 2.006, 16.644], [-10.694, 4.918, 16.663], [-12.013, 3.461, 18.773], [-14.686, 0.625, 18.746], [-1.307, 3.46, 18.768], [-3.98, 0.618, 18.794], [-6.662, 3.473, 18.784], [-9.339, 0.637, 18.795], [-12.015, 0.624, 18.866], [-14.689, 3.466, 18.854], [-1.304, 0.62, 18.845], [-3.989, 3.458, 18.843], [-6.658, 0.634, 18.866], [-9.332, 3.468, 18.857], [-10.676, 4.885, 20.912], [-13.354, 2.046, 20.911], [-16.029, 4.885, 20.914], [-2.642, 2.043, 20.909], [-5.319, 4.883, 20.915], [-7.998, 2.047, 20.917], [-13.354, 4.883, 20.911], [-16.025, 2.039, 20.911], [-2.642, 4.878, 20.908], [-5.319, 2.046, 20.914], [-8.0, 4.891, 20.916], [-10.682, 2.053, 20.913], [-12.016, 0.639, 22.966], [-14.688, 3.464, 22.972], [-1.314, 0.618, 22.984], [-3.983, 3.463, 22.97], [-6.654, 0.634, 22.977], [-9.338, 3.463, 22.956], [-12.014, 3.474, 23.054], [-14.692, 0.629, 23.056], [-1.306, 3.453, 23.04], [-3.983, 0.625, 23.048], [-6.662, 3.472, 23.037], [-9.338, 0.624, 23.041]]}}], "notes_on_the_results": {"notes": ["the chemical potentials given are in the middle of the range that the two crystals allow; the search could add or remove atoms at those, as if from a reservoir, and the interface energy includes what that gained; had the two crystals been their only source, with pure elements left over, the same cells would give about 1.3 J/m², or less if those elements reacted in turn", "at electron barriers under 0.28 eV the Fermi level is inside r²SCAN's own conduction band, whose electrons may hold the barrier up", "in 1 of its 2 cells the two crystals have mixed, so the interface isn't abrupt: the barrier there is that of the mixed layer found, and not of the contact's own crystal and face, and the interface energy includes the heat of that reaction, as far as this thin cell and short search let it go"]}, "run_times": ["structure search with the learned potential PET-MAD, 2 runs (183 to 192 atoms): 724 to 747 s each on 16 vCPUs (AMD EPYC).", "r²SCAN relaxation in our DFT code, 2 runs (183 to 192 atoms): 269 to 643 s each on 16 vCPUs (AMD EPYC).", "r²SCAN single point in our DFT code (183 atoms): 240 s on 60 vCPUs (AMD EPYC).", "r²SCAN single point in our DFT code (192 atoms): 284 s on 60 vCPUs (AMD EPYC)."]}